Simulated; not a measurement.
{"material": "amorphous Si₇₁K₂₉ oxide", "family": "silicate glasses and oxynitrides", "design": {"base": "Si", "second": "K", "second_percent": 29, "third": null, "third_percent": 0, "fourth": null, "fourth_percent": 0, "nitrogen": 0}, "nominal_atomic_percent": {"K": 11.31, "O": 61.01, "Si": 27.68}, "method": "One cell of this glass, which learned potentials quenched from the melt and DFT then relaxed. One cell's values scatter about the glass's. Springs kept the hot anions from pairing. So fast a quench leaves more disorder than a real glass has, and the composition may really crystallise or unmix. VASP then calculated the cells in r²SCAN+rVV10 at one k-point, without spin. A cell counts as relaxed if no force is over 0.15 eV/Å. A learned potential proposes how the ions follow a strain or a field, and directions in which it slides are pinned. That can leave one cell's modulus a fifth too high. The moduli are Voigt's averages, an upper bound. Neighbours are counted within 1.32 times the cation's usual distance to its three nearest anions, and their means are over the cations. The mean bond length averages each kind of bond's median. The formation energy is from the elements' crystals and molecules, whose runs had their own cutoff and k-meshes, with no correction. The electrons' responses are plain r²SCAN's. The spectrum is of independent electrons on a finer mesh, with the empty bands raised by HSE06's shift. Tauc's line is fitted where α is 30,000 to 200,000 per cm, and no gap is given where it ends well below the cells' lowest transitions. The index is at 633 nm, from ε∞ in a finite field, with that spectrum's dispersion.", "check_against_measurements": {"summary": "Against measurements on dense films and bulk glasses of oxides and oxynitrides, this method's mean error, and its root-mean-square error in a change, were: density 1% low and 5% (45 cases); Young's modulus 18% low and 21% (29 cases); index 1% high and 3% (34 cases); dielectric constant κ 3% low and 37% (76 cases); Tauc gap 13% low and 23% (31 cases, and 1 with no value). Over amorphous materials of all sorts, they were 1% high and 2% for 50 bond lengths, and 1% high and 13% for 53 coordination numbers. No formation energy or thermal conductivity was compared.", "properties": {"density": {"bar": "met", "least_change_taken_as_resolved": "12%"}, "Young's modulus": {"bar": "missed, with an error in a change of 21% (23% among films), against a bar of 11% and 64% for predicting no change", "least_change_taken_as_resolved": "26%"}, "refractive index": {"bar": "missed, with an error in a change of 4.1% among films, against a bar of 3.5% and 19% for predicting no change", "least_change_taken_as_resolved": "7%"}, "dielectric constant κ": {"bar": "missed, with an error in a change of 37% (45% among films), against a bar of 15% and 90% for predicting no change", "least_change_taken_as_resolved": "57%"}, "Tauc gap": {"bar": "missed, with an error in a change of 23%, against a bar of 9% and 39% for predicting no change", "least_change_taken_as_resolved": "26%"}, "mean bond length": {"bar": "missed, with an error in a change of 2.7% among films, against a bar of 2% and 22% for predicting no change", "least_change_taken_as_resolved": "4%"}, "mean coordination number": {"bar": "missed, with an error in a change of 13% (15% among films), against a bar of 10% and 69% for predicting no change", "least_change_taken_as_resolved": "17%"}}}, "atoms_in_the_cell": {"K": 10, "O": 59, "Si": 27}, "density_g_per_cm3": 2.265, "youngs_modulus_gpa": 36.028, "mean_coordination": 4.865, "mean_bond_length_angstrom": 2.14, "formation_energy_ev_per_atom": -2.841, "bulk_modulus_gpa": 23.27, "shear_modulus_gpa": 14.505, "failures": [], "structure_from_the_learned_potential": {"cubic_cell_side_angstrom": 11.541, "positions_angstrom": {"K": [[10.472, 8.142, 10.303], [4.224, 2.284, 11.428], [9.694, 10.397, 7.629], [9.61, 4.07, 4.27], [2.494, 9.743, 4.797], [7.581, 0.25, 3.883], [8.395, 6.539, 7.002], [5.301, 7.662, 10.577], [1.849, 10.208, 10.032], [10.791, 10.782, 2.04]], "O": [[6.954, 7.435, 1.44], [4.819, 8.731, 7.988], [6.032, 10.269, 1.654], [1.415, 3.586, 0.591], [11.254, 3.805, 10.131], [8.654, 9.091, 2.802], [10.248, 1.631, 0.225], [8.777, 5.388, 11.117], [3.528, 10.705, 2.453], [1.219, 4.554, 5.475], [5.69, 5.828, 2.999], [0.357, 6.076, 7.481], [9.926, 7.524, 4.575], [5.0, 8.893, 3.562], [4.262, 4.254, 9.662], [8.345, 5.38, 2.187], [0.379, 8.99, 3.371], [8.159, 9.388, 0.307], [9.598, 7.264, 1.156], [5.153, 1.336, 2.64], [7.534, 0.454, 0.408], [11.269, 5.83, 0.275], [5.691, 3.559, 7.543], [4.374, 3.632, 3.412], [0.061, 2.02, 2.333], [6.088, 10.321, 10.519], [0.492, 8.637, 8.283], [1.875, 5.275, 10.29], [7.494, 8.87, 7.869], [9.019, 1.925, 2.669], [4.863, 7.469, 5.707], [7.829, 4.141, 6.026], [3.508, 1.228, 4.331], [7.325, 7.93, 4.687], [5.001, 6.146, 8.023], [3.862, 0.15, 9.903], [11.36, 1.285, 9.293], [0.534, 6.284, 3.668], [4.034, 8.534, 0.99], [10.216, 4.024, 1.438], [2.574, 1.626, 1.883], [2.013, 2.791, 9.448], [7.718, 2.983, 11.09], [2.531, 4.65, 7.741], [0.224, 3.386, 7.603], [2.698, 7.371, 7.307], [6.775, 4.965, 9.512], [6.325, 5.021, 0.546], [0.775, 7.928, 5.703], [5.315, 4.882, 5.42], [10.798, 10.732, 10.761], [8.862, 0.895, 9.745], [5.913, 9.832, 5.849], [3.17, 5.83, 4.081], [5.935, 2.346, 5.168], [5.867, 11.1, 8.061], [9.038, 10.03, 5.207], [1.681, 3.926, 3.095], [6.211, 1.34, 9.873]], "Si": [[7.623, 1.435, 10.642], [7.417, 4.553, 10.948], [6.938, 10.486, 0.336], [1.418, 2.797, 1.999], [3.61, 0.717, 2.747], [6.169, 9.615, 7.488], [4.638, 9.468, 2.056], [0.006, 7.764, 4.253], [1.052, 4.681, 7.055], [1.048, 7.586, 7.27], [5.362, 11.488, 9.553], [0.399, 2.757, 9.103], [10.347, 0.657, 10.465], [8.786, 8.719, 4.411], [9.68, 5.557, 0.973], [4.827, 2.216, 4.02], [6.331, 3.742, 6.036], [4.634, 5.129, 3.995], [1.662, 5.207, 4.055], [5.444, 4.708, 8.621], [6.837, 5.867, 1.869], [5.824, 8.523, 4.894], [10.107, 2.4, 1.667], [2.688, 4.269, 9.301], [8.363, 8.251, 1.462], [4.302, 7.394, 7.236], [0.618, 4.662, 11.188]]}}, "structure_relaxed_by_dft": {"cubic_cell_side_angstrom": 11.534, "positions_angstrom": {"K": [[10.667, 8.13, 10.414], [4.359, 2.379, 0.019], [9.662, 10.357, 7.676], [9.626, 4.142, 4.264], [2.502, 9.675, 4.803], [7.553, 0.242, 3.87], [8.375, 6.56, 7.038], [5.411, 7.682, 10.538], [1.882, 10.239, 10.002], [10.778, 10.792, 2.073]], "O": [[6.953, 7.437, 1.427], [4.754, 8.733, 7.972], [6.013, 10.261, 1.638], [1.41, 3.561, 0.595], [11.251, 3.821, 10.122], [8.626, 9.106, 2.802], [10.231, 1.641, 0.23], [8.789, 5.408, 11.107], [3.525, 10.668, 2.458], [1.255, 4.56, 5.479], [5.699, 5.827, 2.998], [0.35, 6.044, 7.493], [9.901, 7.505, 4.54], [4.998, 8.845, 3.528], [4.281, 4.237, 9.667], [8.352, 5.394, 2.19], [0.385, 8.956, 3.347], [8.145, 9.401, 0.297], [9.599, 7.277, 1.169], [5.147, 1.316, 2.618], [7.507, 0.481, 0.418], [11.284, 5.828, 0.307], [5.691, 3.556, 7.526], [4.386, 3.626, 3.362], [0.038, 2.002, 2.34], [6.09, 10.354, 10.488], [0.493, 8.63, 8.254], [1.897, 5.269, 10.307], [7.418, 8.904, 7.864], [8.981, 1.932, 2.673], [4.847, 7.452, 5.697], [7.806, 4.19, 5.991], [3.506, 1.227, 4.32], [7.309, 7.927, 4.691], [5.003, 6.144, 8.023], [3.862, 0.246, 9.996], [11.354, 1.283, 9.306], [0.497, 6.237, 3.642], [4.038, 8.509, 0.944], [10.208, 4.023, 1.443], [2.554, 1.589, 1.879], [2.014, 2.78, 9.463], [7.753, 2.991, 11.076], [2.544, 4.629, 7.755], [0.237, 3.358, 7.593], [2.678, 7.322, 7.278], [6.789, 4.964, 9.495], [6.342, 5.006, 0.544], [0.753, 7.864, 5.678], [5.258, 4.864, 5.409], [10.82, 10.722, 10.8], [8.868, 0.857, 9.753], [5.847, 9.834, 5.824], [3.154, 5.828, 4.024], [5.935, 2.356, 5.14], [5.742, 11.121, 8.04], [9.036, 10.01, 5.224], [1.674, 3.884, 3.104], [6.238, 1.374, 9.836]], "Si": [[7.635, 1.442, 10.632], [7.439, 4.558, 10.931], [6.924, 10.501, 0.326], [1.402, 2.765, 1.998], [3.6, 0.69, 2.741], [6.086, 9.642, 7.472], [4.628, 9.437, 2.03], [11.525, 7.725, 4.222], [1.069, 4.659, 7.058], [1.032, 7.553, 7.251], [5.337, 0.004, 9.558], [0.402, 2.753, 9.107], [10.354, 0.649, 10.481], [8.77, 8.71, 4.408], [9.688, 5.565, 0.98], [4.823, 2.212, 3.995], [6.314, 3.753, 6.013], [4.618, 5.124, 3.964], [1.652, 5.186, 4.035], [5.448, 4.7, 8.614], [6.84, 5.868, 1.864], [5.801, 8.509, 4.881], [10.08, 2.403, 1.675], [2.702, 4.252, 9.318], [8.359, 8.265, 1.453], [4.28, 7.374, 7.226], [0.63, 4.657, 11.193]]}}, "run_times": ["melt and quench on the learned potential PET-MAD-S 1.6 (with VASP's single points, to correct its pressure), 6 runs (96 to 102 atoms): 4,442 to 5,546 s each on 4 vCPUs (AMD EPYC).", "r²SCAN+rVV10 relaxation in VASP, 6 runs (96 to 102 atoms): 857 to 1,317 s each on 16 vCPUs (AMD EPYC, Intel Xeon).", "r²SCAN response to a field in VASP, 4 runs (96 to 102 atoms): 1,361 to 2,295 s each on 16 vCPUs (AMD EPYC).", "r²SCAN+rVV10 force constants in VASP, 4 runs (96 to 102 atoms): 582 to 847 s each on 16 vCPUs (AMD EPYC, Intel Xeon).", "r²SCAN+rVV10 elastic constants in VASP, 6 runs (96 to 102 atoms): 963 to 1,535 s each on 16 vCPUs (AMD EPYC, Intel Xeon).", "HSE06 levels in VASP, 4 runs (96 to 102 atoms): 131 to 161 s each on 16 vCPUs (AMD EPYC, Intel Xeon).", "r²SCAN optical spectrum in VASP, 4 runs (96 to 102 atoms): 603 to 1,096 s each on 16 vCPUs (AMD EPYC).", "a step, with no result: 4,397 s on 16 vCPUs (AMD EPYC)."]}